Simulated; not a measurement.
{"formula": "Mg2FeRh4Ge", "space_group": "P4/mmm", "property": "magnetic ground state among collinear orders", "method": {"name": "r²SCAN", "program": "dft", "known_error": "On metals of V to Ni other than oxides and halides in our tests, it told rightly whether a magnet has a net moment or is an antiferromagnet in 82 of 96, made strong magnets' net moments 14% too large on average, and gave moments to 13 of 22 that have no magnetic order. Its competing phases and elements may have used any of our builds. Put on one zero, their energies agreed within 0.13 meV per atom in nine of ten, but about one magnetic run in fifty ended in another state."}, "notes": ["The moments are spins alone, and a site's is that within a sphere whose radius is about 0.4 of its atom's shortest bond.", "Moments that are too large can reverse the polarisation's sign, as they do in iron.", "r²SCAN puts the magnetic metals Cr, Fe and Co too low in energy beside many of their compounds, so one that has been made can seem unstable, most of all where that element is among its competing phases.", "In our tests r²SCAN made most magnetic metals' net moments too large, a few by over half. A weak moment can be several times too large, and even a large one may not be real."], "caution": "Some of these results are doubtful; see the notes after them.", "values": {"magnetic_order": "ferromagnetic", "kind_of_order_is_decided_in_this_method": true, "net_moment_μB_per_formula_unit": 4.59, "magnetisation_T": 0.48, "site_moments_μB": {"Fe": 3.52, "Rh": 0.35}, "spin_polarisation_at_fermi_level_percent": -21, "list_of_orders": [{"order": "parallel spins", "energy_meV_per_magnetic_atom": 0}, {"order": "spins opposed in none of the Fe–Fe pairs at 4.28 Å and 1/6 at 6.05 Å", "energy_meV_per_magnetic_atom": 19.6}, {"order": "spins opposed in none of the Fe–Fe pairs at 4.28 Å and 1/3 at 6.05 Å", "energy_meV_per_magnetic_atom": 30}, {"order": "spins opposed in half of the Fe–Fe pairs at 4.28 Å and 2/3 at 6.05 Å", "energy_meV_per_magnetic_atom": 108}, {"order": "spins opposed in all of the Fe–Fe pairs at 4.28 Å and none at 6.05 Å", "energy_meV_per_magnetic_atom": 114}]}, "structure": {"cell": {"a": 4.277, "c": 6.055}, "sites": [["Mg", "1a", 0, 0, 0], ["Mg", "1d", 0.5, 0.5, 0.5], ["Fe", "1b", 0, 0, 0.5], ["Rh", "4i", 0, 0.5, 0.2469], ["Ge", "1c", 0.5, 0.5, 0]], "relaxed_in": "r²SCAN", "starting_structure": "a calculated one from the Open Quantum Materials Database"}, "ground_state": {"method": "r²SCAN", "program": "dft", "energy_above_hull_meV_per_atom": 13}, "notes_on_the_results": {"notes": ["By their coarse meshes of k-points, the list's energies can be several meV off.", "The polarisation is averaged over about 0.1 eV, and is negative since it favours the minority spin.", "This is the lowest state found from nine collinear starts. The list's distances and energies, per Fe, are from rougher runs with fewer k-points, on the structure relaxed from parallel spins. With the two compared states relaxed and with the full k-points, the best other state of short period (spins opposed in none of the pairs at 4.28 Å and 1/3 at 6.05 Å) lies 42 meV per Fe higher. An order that turns over less often, as with two layers up and two down, or unevenly, as with one spin in four, lies closer to parallel spins, at +24 meV per Fe with the full k-points, but isn't counted as the best other state. The list leaves out further states, from +114 up."]}}